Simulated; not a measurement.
{"formula": "Cu6SnWSe8", "space_group": "F-43m", "property": "electronic permittivity and Born charges", "method": {"name": "HSE06 perturbation theory, with the ions held, on the structure from r²SCAN", "program": "dft", "known_error": "In our tests of HSE06 on 19 crystals without moments, the electronic permittivity was typically 2% from the measured one, and at worst 35% too low."}, "notes": ["The indices and the reflectance, at normal incidence, hold well below the gap and above the vibrations, and the polarisability is by Clausius and Mossotti's relation.", "Tensors have x along a and y in the plane of a and b, and a Born tensor is that of the atom at its site's listed position, with a row for each direction of the field. An element's sites are numbered in the structure's order.", "The structure's stability wasn't tested in HSE06.", "The values leave out spin–orbit coupling.", "The remaining notes are on the crystal's structure and ground state.", "r²SCAN puts Cu's and Ag's filled d levels too high, so such a compound's gap is typically 0.6 to 1.1 eV too narrow, and can close."], "caution": "Some of these results are doubtful; see the notes after them.", "structure": {"cell": {"a": 11.293}, "sites": [["Cu", "24f", 0.2468, 0, 0], ["Sn", "4c", 0.25, 0.25, 0.25], ["W", "4a", 0, 0, 0], ["Se", "16e", 0.3816, 0.3816, 0.3816], ["Se", "16e", 0.8775, 0.8775, 0.8775]], "relaxed_in": "r²SCAN", "starting_structure": "a calculated one from the Open Quantum Materials Database"}, "values": {"electronic_permittivity": 7.24, "refractive_index": 2.69, "principal_refractive_indices": [2.691, 2.691, 2.691], "birefringence": 0.0, "reflectance_below_the_gap": 0.21, "electronic_polarisability_Å3_per_formula_unit": 58.1, "electronic_permittivity_tensor": [[7.24, 0, 0], [0, 7.24, 0], [0, 0, 7.24]], "born_charges_e": [{"site": "Cu", "mean": 0.64, "tensor": [[0.57, 0, 0], [0, 0.67, 0.58], [0, 0.58, 0.67]]}, {"site": "Sn", "mean": 2.65}, {"site": "W", "mean": 0.5}, {"site": "Se1", "mean": -1.49, "tensor": [[-1.49, -0.46, -0.46], [-0.46, -1.49, -0.46], [-0.46, -0.46, -1.49]]}, {"site": "Se2", "mean": -0.25, "tensor": [[-0.25, -0.48, -0.48], [-0.48, -0.25, -0.48], [-0.48, -0.48, -0.25]]}]}, "ground_state": {"method": "r²SCAN", "program": "dft", "energy_above_hull_meV_per_atom": 0, "magnetic_order": "none"}, "notes_on_the_results": {"notes": ["The DFT code puts the error of ε∞ from its k-points at 0.2, or 2.8% of its mean, which is within the 5% that we allow.", "Where the gap without exact exchange is narrow or closed, as it is here, HSE06's electronic permittivity can be far off.", "The remaining notes are on the crystal's structure and ground state.", "The ground state's band edges weren't searched for again with spin–orbit coupling, so its gap with that may be too wide."]}, "run_times": {"this_property": ["HSE06 single point (16 atoms, 3×3×3 k-mesh): 40 s on 16 vCPUs (AMD EPYC).", "HSE06 DFPT permittivity and Born charges with their ground state (16 atoms, 3×3×3 k-mesh, 6×6×6 k-mesh for the field's response in a reduced basis, 2×2×2 k-mesh for the exact exchange in that response): 15 min on 32 vCPUs (AMD EPYC).", "Together these used 8.0 vCPU-hours."]}}